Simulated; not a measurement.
{"formula": "C16H28N2O5S", "space_group": "P1", "property": "refractive index and optical absorption", "method": {"name": "r²SCAN+rVV10 by independent particles, moved to HSE06's gap, without excitons, local fields, phonons or spin–orbit coupling", "program": "dft", "known_error": "In our tests on three crystals of molecules or rare-gas atoms the refractive index was 6 to 9% too high, partly because their relaxed cells are denser than the measured ones."}, "notes": ["The onsets rest on HSE06's gap, which is too narrow in such crystals, and leave out excitons, which lower a real edge and so take back much of that error, or reverse it. In our two tests, that gap lay 0.3 and 0.4 eV above the measured edge of absorption.", "Coordinates of k are in the reciprocal axes of the conventional cell.", "The remaining notes are on the crystal's structure and ground state.", "In a crystal of molecules, the gap in r²SCAN+rVV10 was typically 35 to 45% narrower than by G₀W₀ in our tests."], "caution": "The crystal's structure or ground state is in some doubt; see the notes after the results.", "values": {"refractive_index_at_long_wavelengths": 1.6, "electronic_permittivity": 2.55, "refractive_index_at_589_nm": 1.61, "refractive_index_at_589_nm_by_polarisation": {"at 44° from a": 1.59, "at 29° from c": 1.61, "at 56° from a": 1.64}, "birefringence_at_long_wavelengths": 0.048, "birefringence_at_589_nm": 0.05, "abbe_number": 62, "onset_of_direct_absorption_at_1_per_μm_eV": 6.24, "onset_above_band_gap_eV": 0.03, "onset_of_direct_absorption_at_10_per_μm_eV": 6.59, "direct_absorption_at_589_nm_per_μm": 0, "efficiency_of_an_ideal_solar_cell_0.5_μm_thick_by_direct_absorption_percent": 0.0}, "structure": {"cell": {"a": 5.952, "b": 8.742, "c": 9.759, "alpha": 118.19, "beta": 93.89, "gamma": 96.07}, "sites": [["C", "1a", 0, 0, 0], ["C", "1a", -0.042, 0.376, 0.5613], ["C", "1a", 0.0333, 0.2764, 0.3997], ["C", "1a", 0.0417, 0.3062, 0.6687], ["C", "1a", 0.1245, 0.7583, 0.1438], ["C", "1a", 0.1528, 0.8593, 0.9355], ["C", "1a", 0.2253, 0.7812, 0.2992], ["C", "1a", 0.2823, 0.8405, 0.07], ["C", "1a", 0.4202, 0.9609, 0.5359], ["C", "1a", 0.4562, 0.7331, 0.0012], ["C", "1a", 0.5113, 0.3188, 0.1101], ["C", "1a", 0.5558, 0.8103, 0.4469], ["C", "1a", 0.7327, 0.4496, 0.1535], ["C", "1a", 0.7009, 0.372, 0.5455], ["C", "1a", 0.7595, 0.1893, 0.9433], ["C", "1a", 0.896, 0.0402, 0.876], ["H", "1a", -0.0164, 0.33, 0.3235], ["H", "1a", 0.0303, 0.0768, 0.8208], ["H", "1a", -0.0473, 0.1392, 0.3453], ["H", "1a", -0.0231, 0.368, 0.7813], ["H", "1a", -0.0145, 0.1641, 0.6108], ["H", "1a", 0.1023, 0.1197, 0.094], ["H", "1a", 0.0728, 0.6181, 0.0632], ["H", "1a", 0.1091, 0.7115, 0.3415], ["H", "1a", 0.2177, 0.278, 0.4085], ["H", "1a", 0.2835, 0.9022, 0.882], ["H", "1a", 0.228, 0.3286, 0.691], ["H", "1a", 0.3685, 0.9709, 0.1597], ["H", "1a", 0.3186, 0.9345, 0.6141], ["H", "1a", 0.3766, 0.3453, 0.0457], ["H", "1a", 0.4471, 0.3165, 0.2113], ["H", "1a", 0.5261, 0.0895, 0.6014], ["H", "1a", 0.5564, 0.7211, 0.4962], ["H", "1a", 0.7081, 0.5487, 0.1187], ["H", "1a", 0.7323, 0.8555, 0.4429], ["H", "1a", 0.6531, 0.4466, 0.4874], ["H", "1a", 0.6168, 0.2359, 0.473], ["H", "1a", 0.6365, 0.4256, 0.6587], ["H", "1a", 0.69, 0.2189, 0.852], ["H", "1a", 0.8001, 0.5126, 0.2776], ["H", "1a", 0.7859, 0.9243, 0.7819], ["H", "1a", 0.8637, 0.9609, 0.0519], ["H", "1a", 0.8657, 0.6598, 0.8299], ["H", "1a", 0.9692, 0.8176, 0.1625], ["O", "1a", 0.2733, 0.961, 0.4142], ["O", "1a", 0.4384, 0.721, 0.2898], ["O", "1a", 0.576, 0.1509, 0.0129], ["O", "1a", 0.8934, 0.3428, 0.0654], ["O", "1a", 0.9817, 0.6721, 0.5419], ["N", "1a", 0.0307, 0.6886, 0.8166], ["N", "1a", 0.5863, 0.6452, 0.9348], ["S", "1a", 0.1028, 0.6059, 0.6374]], "relaxed_in": "r²SCAN+rVV10", "starting_structure": "a measured one from the Crystallography Open Database"}, "ground_state": {"method": "r²SCAN+rVV10", "program": "dft", "energy_above_hull_meV_per_atom": 203, "magnetic_order": "none"}, "notes_on_the_results": {"notes": ["Every transition is moved up by 1.18 eV, which makes the least direct gap 6.22 eV, as in HSE06. That is also its band gap, to within 0.02 eV.", "The transition across r²SCAN+rVV10's least direct gap, at the zone-boundary point k = (0.5, −0.5, 0.5), is weak: its Kane energy 2|p|²/m is 0.08 eV, as a mean over polarisations. The first transition at that point whose mean Kane energy is 1 eV or more lies 2.48 eV higher.", "Some polarisation reaches 1 per μm at 6.22 eV, and at 6.46 eV all of them do, a spread of 0.24 eV. The first polarisation lies at 49° from c and the last at 24° from a, 84° apart. In between, the strongest absorption falls back to 1.1 per μm, at 6.42 eV.", "Up to 13 eV, the mean ε₂, smoothed by 0.1 eV, has peaks of 0.43 at 6.6 eV, 0.63 at 7.1 eV and 2.2 at 9.0 eV.", "The remaining notes are on the crystal's structure and ground state.", "The crystal's relaxation moved far from the starting structure.", "Its volume ends 6% smaller than in the measured structure from which it began. The calculation leaves out thermal and zero-point expansion."]}, "run_times": {"this_property": ["HSE06 single point with band energies (52 atoms, 18 k-points, bands at 9 k-points): 38 s on 16 vCPUs (AMD EPYC).", "r²SCAN+rVV10 single point with independent-particle optics (52 atoms, 45 k-points, 184 bands, k·p interpolation between the k-points): 67 s on 16 vCPUs (AMD EPYC).", "r²SCAN+rVV10 single point with independent-particle optics (52 atoms, 45 k-points, 1 k-point for the optics, 80 empty bands): 40 s on 16 vCPUs (AMD EPYC).", "Together these used 39 vCPU-minutes."]}}